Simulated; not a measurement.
{"series": "The cleavage of D5₁₃ crystals on (1 1 -2 0)", "what_changes": "the crystal", "about": "These values are gathered from the members' own records, and the series may have further members that aren't given here. A pair of members is compared in the methods that have both. The methods disagree on it if two put it in opposite orders, each by more than any stated margin, and it's otherwise too close to tell if one is within that margin. Signs are counted likewise. A percentage is null where the mean size is within the margin. Agreement between methods doesn't show that they're right.", "quantities": [{"quantity": "the lowest relaxed work of separation, in J/m²", "methods_and_checks": ["The work of separation is the energy to part the crystal at a cut, per unit area, and so is the sum of the two new faces' energies. The rigid one moves the two sides apart with no atom relaxed, and the traction is its slope with the opening. r²SCAN relaxed a member in VASP 6.6.1 (a patched build), and any other functional is a single point on its structures, strained to its own lattice but for HSE06 and r²SCAN+rVV10. The main method missed its check against published measurements, most of them taken from abstracts or at second hand: Griffith's toughness was off by 64% (1.3 MPa√m) at the median of 12 measured planes of metallic crystals, and too low in 9, as plastic flow adds to the real one, and the order was right in 60% of the pairs whose measurements differ by over 30%. The plane of lowest toughness was one that is seen to cleave most readily in 36 of 47 crystals."], "members": [{"member": "Ni2Al3", "note": "No wider cell was searched.", "r2SCAN": 3.79, "PBEsol": 3.79, "RPBE": 3.07, "r2SCAN+rVV10": 4.19}, {"member": "Pd2Al3", "note": "No wider cell was searched.", "r2SCAN": 3.02, "PBEsol": 3.1, "RPBE": 2.4, "r2SCAN+rVV10": 3.43}], "agreement": {"margin": 0.03, "all methods": {"on_each_member's_sign": {"agree": 2, "disagree": 0}, "on_each_pair's_order": {"agree": 1, "disagree": 0}}, "PBEsol against r2SCAN": {"on_each_member's_sign": {"agree": 2, "disagree": 0}, "on_each_pair's_order": {"agree": 1, "disagree": 0}, "mean_difference": 0.04, "mean_absolute_difference_as_percent_of_the_mean_size": 1.2, "mean_absolute_difference_in_changes_between_members_as_percent_of_their_mean_size": 10.4}, "RPBE against r2SCAN": {"on_each_member's_sign": {"agree": 2, "disagree": 0}, "on_each_pair's_order": {"agree": 1, "disagree": 0}, "mean_difference": -0.67, "mean_absolute_difference_as_percent_of_the_mean_size": 19.7, "mean_absolute_difference_in_changes_between_members_as_percent_of_their_mean_size": 13.0}, "r2SCAN+rVV10 against r2SCAN": {"on_each_member's_sign": {"agree": 2, "disagree": 0}, "on_each_pair's_order": {"agree": 1, "disagree": 0}, "mean_difference": 0.405, "mean_absolute_difference_as_percent_of_the_mean_size": 11.9, "mean_absolute_difference_in_changes_between_members_as_percent_of_their_mean_size": 1.3}}}, {"quantity": "the rigid work of separation, in J/m²", "methods_and_checks": ["The work of separation is the energy to part the crystal at a cut, per unit area, and so is the sum of the two new faces' energies. The rigid one moves the two sides apart with no atom relaxed, and the traction is its slope with the opening. r²SCAN relaxed a member in VASP 6.6.1 (a patched build), and any other functional is a single point on its structures, strained to its own lattice but for HSE06 and r²SCAN+rVV10. The main method missed its check against published measurements, most of them taken from abstracts or at second hand: Griffith's toughness was off by 64% (1.3 MPa√m) at the median of 12 measured planes of metallic crystals, and too low in 9, as plastic flow adds to the real one, and the order was right in 60% of the pairs whose measurements differ by over 30%. The plane of lowest toughness was one that is seen to cleave most readily in 36 of 47 crystals."], "members": [{"member": "Ni2Al3", "note": "No wider cell was searched.", "r2SCAN": 3.86, "PBEsol": 3.86, "RPBE": 3.12, "r2SCAN+rVV10": 4.27}, {"member": "Pd2Al3", "note": "No wider cell was searched.", "r2SCAN": 3.11, "PBEsol": 3.18, "RPBE": 2.47, "r2SCAN+rVV10": 3.52}], "agreement": {"margin": 0.03, "all methods": {"on_each_member's_sign": {"agree": 2, "disagree": 0}, "on_each_pair's_order": {"agree": 1, "disagree": 0}}, "PBEsol against r2SCAN": {"on_each_member's_sign": {"agree": 2, "disagree": 0}, "on_each_pair's_order": {"agree": 1, "disagree": 0}, "mean_difference": 0.035, "mean_absolute_difference_as_percent_of_the_mean_size": 1.0, "mean_absolute_difference_in_changes_between_members_as_percent_of_their_mean_size": 9.3}, "RPBE against r2SCAN": {"on_each_member's_sign": {"agree": 2, "disagree": 0}, "on_each_pair's_order": {"agree": 1, "disagree": 0}, "mean_difference": -0.69, "mean_absolute_difference_as_percent_of_the_mean_size": 19.8, "mean_absolute_difference_in_changes_between_members_as_percent_of_their_mean_size": 13.3}, "r2SCAN+rVV10 against r2SCAN": {"on_each_member's_sign": {"agree": 2, "disagree": 0}, "on_each_pair's_order": {"agree": 1, "disagree": 0}, "mean_difference": 0.41, "mean_absolute_difference_as_percent_of_the_mean_size": 11.8, "mean_absolute_difference_in_changes_between_members_as_percent_of_their_mean_size": 0.0}}}, {"quantity": "the peak of the rigid traction, in GPa", "methods_and_checks": ["The work of separation is the energy to part the crystal at a cut, per unit area, and so is the sum of the two new faces' energies. The rigid one moves the two sides apart with no atom relaxed, and the traction is its slope with the opening. r²SCAN relaxed a member in VASP 6.6.1 (a patched build), and any other functional is a single point on its structures, strained to its own lattice but for HSE06 and r²SCAN+rVV10. The main method missed its check against published measurements, most of them taken from abstracts or at second hand: Griffith's toughness was off by 64% (1.3 MPa√m) at the median of 12 measured planes of metallic crystals, and too low in 9, as plastic flow adds to the real one, and the order was right in 60% of the pairs whose measurements differ by over 30%. The plane of lowest toughness was one that is seen to cleave most readily in 36 of 47 crystals."], "members": [{"member": "Ni2Al3", "note": "No wider cell was searched.", "r2SCAN": 26.4, "PBEsol": 25.5, "RPBE": 22.0, "r2SCAN+rVV10": 27.3}, {"member": "Pd2Al3", "note": "No wider cell was searched.", "r2SCAN": 20.6, "PBEsol": 20.6, "RPBE": 17.2, "r2SCAN+rVV10": 21.5}], "agreement": {"margin": 0.3, "all methods": {"on_each_member's_sign": {"agree": 2, "disagree": 0}, "on_each_pair's_order": {"agree": 1, "disagree": 0}}, "PBEsol against r2SCAN": {"on_each_member's_sign": {"agree": 2, "disagree": 0}, "on_each_pair's_order": {"agree": 1, "disagree": 0}, "mean_difference": -0.45, "mean_absolute_difference_as_percent_of_the_mean_size": 1.9, "mean_absolute_difference_in_changes_between_members_as_percent_of_their_mean_size": 15.5}, "RPBE against r2SCAN": {"on_each_member's_sign": {"agree": 2, "disagree": 0}, "on_each_pair's_order": {"agree": 1, "disagree": 0}, "mean_difference": -3.9, "mean_absolute_difference_as_percent_of_the_mean_size": 16.6, "mean_absolute_difference_in_changes_between_members_as_percent_of_their_mean_size": 17.2}, "r2SCAN+rVV10 against r2SCAN": {"on_each_member's_sign": {"agree": 2, "disagree": 0}, "on_each_pair's_order": {"agree": 1, "disagree": 0}, "mean_difference": 0.9, "mean_absolute_difference_as_percent_of_the_mean_size": 3.8, "mean_absolute_difference_in_changes_between_members_as_percent_of_their_mean_size": 0.0}}}, {"quantity": "Griffith's toughness at its least, in MPa√m", "methods_and_checks": ["The work of separation is the energy to part the crystal at a cut, per unit area, and so is the sum of the two new faces' energies. The rigid one moves the two sides apart with no atom relaxed, and the traction is its slope with the opening. r²SCAN relaxed a member in VASP 6.6.1 (a patched build), and any other functional is a single point on its structures, strained to its own lattice but for HSE06 and r²SCAN+rVV10. The main method missed its check against published measurements, most of them taken from abstracts or at second hand: Griffith's toughness was off by 64% (1.3 MPa√m) at the median of 12 measured planes of metallic crystals, and too low in 9, as plastic flow adds to the real one, and the order was right in 60% of the pairs whose measurements differ by over 30%. The plane of lowest toughness was one that is seen to cleave most readily in 36 of 47 crystals."], "members": [{"member": "Ni2Al3", "note": "No wider cell was searched.", "r2SCAN": 0.96}, {"member": "Pd2Al3", "note": "No wider cell was searched.", "r2SCAN": 0.78}]}]}